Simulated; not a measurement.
{"formula": "Y2Cr3O12", "space_group": "Fddd", "property": "band gap under pressure", "method": {"name": "r²SCAN, from cells of slightly less and more volume with the shape and atoms relaxed, at 0 K", "program": "dft", "known_error": "In our tests of r²SCAN on nine mostly stiff crystals without moments, the gap's dE/d ln V was on average 1.0 eV from the measured one and its dE/dP 7 meV per GPa, though a soft crystal's error per GPa can be many times that."}, "notes": ["The remaining notes are on the crystal's structure and ground state.", "The gap in r²SCAN is typically 20 to 30% too narrow, by our tests."], "caution": "Some of these results are doubtful; see the notes after them.", "values": {"gap_slope_with_pressure_meV_per_GPa": 1.5, "gap_slope_with_log_volume_eV": -0.11, "least_direct_gap_slope_with_log_volume_eV": -0.11, "hydrostatic_bulk_modulus_GPa": 72.8}, "structure": {"origin_choice": 2, "cell": {"a": 6.214, "b": 10.085, "c": 30.185}, "sites": [["Y", "16g", 0.125, 0.125, 0.2949], ["Cr", "8a", 0.125, 0.125, 0.125], ["Cr", "16g", 0.125, 0.125, 0.4607], ["O", "32h", 0.0246, 0.2808, 0.3434], ["O", "32h", 0.0349, 0.2867, 0.6807], ["O", "32h", 0.0451, 0.2837, 0.0092]], "relaxed_in": "r²SCAN", "starting_structure": "a calculated one from the Materials Project"}, "ground_state": {"method": "r²SCAN", "program": "dft", "energy_above_hull_meV_per_atom": 13, "band_gap_eV": 2.29, "magnetic_order": "none"}, "notes_on_the_results": {"notes": ["With 2% less and more volume (steps of 0.02 in ln V), and the shape and atoms relaxed, the pressure changes by +1.53 and −1.38 GPa, which is a bulk modulus of 72.8 GPa. Each 1% of volume changes a by 0.21%, b by 0.27% and c by 0.51%.", "The r²SCAN gap changes by +2 meV when squeezed and by −2 meV when stretched, so dE/d ln V is −0.11 eV and dE/dP is 1.5 meV per GPa.", "The gap stays direct, so the least direct gap has nearly the same slope.", "A slope of under 1 eV in the volume is within the method's error, so even its sign is unsure.", "The remaining notes are on the crystal's structure and ground state.", "The crystal lies 13 meV per atom above another structure of this formula, one built by analogy with a form of Y₂Mo₃O₁₂, in space group Pba2."]}, "run_times": {"this_property": ["r²SCAN relaxation in a fixed cell, 6 runs (34 atoms, 80 k-points): from 23 s (2 steps) to 41 s (4 steps) on 16 vCPUs, summing to 3.2 min.", "r²SCAN single point with band energies, 3 runs (34 atoms, 24 k-points, bands at 30 k-points): 8 to 15 s each on 16 vCPUs (AMD EPYC), summing to 35 s.", "Together these used 61 vCPU-minutes."]}}